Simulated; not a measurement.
{"formula": "FeVSe2", "space_group": "P2_1/c", "property": "relaxed structure and formation energy", "method": {"name": "r²SCAN+rVV10", "program": "dft", "known_error": "On layered crystals in our tests, it missed measured formation enthalpies by 0.08 eV per atom and volumes by 1.9% on average. Its competing phases and elements may have used any of our builds. Put on one zero, their energies agreed within 0.13 meV per atom in nine of ten, but about one magnetic run in fifty ended in another state."}, "notes": ["A learned potential took the relaxation's first steps, and DFT finished it. No distortion of lower symmetry was looked for, except any that an order of spins or orbitals brings, so the crystal may be unstable against one.", "The hull is built from a list of measured and predicted phases of these elements, in the same method. Most of those were relaxed by a learned potential and then loosely by DFT, which in a few left the potential's cell as it was.", "In our tests the cohesive energies of 22 transition metals missed by 0.4 eV per atom on average, and a compound carries its elements' errors in proportion.", "A label such as Se1 counts that element's sites, in the structure's order.", "The formation energy is relative to ferromagnetic bcc Fe, bcc V and trigonal Se.", "Our list of phases has no other structure of this formula, so none was compared.", "Its gap is called direct or indirect in the zone of the magnetic cell, which is twice as large as the crystal's primitive cell and folds its bands.", "r²SCAN's large moments can open a gap in a chalcogenide or pnictide of Fe, Co or Ni that is really a metal, as FeSe is, though a real gap may also be over twice as wide.", "r²SCAN+rVV10 can choose the wrong magnetic order, or give one to a crystal that really has none.", "r²SCAN puts the magnetic metals Cr, Fe and Co too low in energy beside many of their compounds, so this crystal's energy above the hull may be too high."], "caution": "Some of these results are doubtful; see the notes after them.", "structure": {"cell": {"a": 7.512, "b": 6.078, "c": 7.897, "beta": 118.32}, "sites": [["Fe", "4e", 0.132, 0.1272, 0.0662], ["V", "4e", 0.026, 0.5421, 0.819], ["Se", "4e", 0.2106, 0.733, 0.1443], ["Se", "4e", 0.3051, 0.2457, 0.3954]], "relaxed_in": "r²SCAN+rVV10", "before_relaxation": {"source": "a guess, made by putting other elements into a known structure and scaling its cell", "space_group": "P2_1/c", "cell": {"a": 8.107, "b": 6.053, "c": 7.648, "beta": 116.39}, "sites": [["Fe", "4e", 0.1122, 0.1482, 0.0592], ["V", "4e", 0.0243, 0.5254, 0.8186], ["Se", "4e", 0.2019, 0.7414, 0.1418], ["Se", "4e", 0.2926, 0.2421, 0.3986]]}}, "values": {"formation_energy_eV_per_atom": -0.661, "energy_above_hull_meV_per_atom": 81, "cohesive_energy_eV_per_atom": 4.48, "band_gap_eV": 0.22, "gap_is_direct": true, "least_direct_gap_eV": 0.22, "density_g_per_cm3": 5.54, "volume_Å3_per_atom": 19.84, "magnetic_order": "antiferromagnetic", "kind_of_order_is_decided_in_this_method": false, "net_moment_μB_per_formula_unit": 0.0, "dimensions_of_bonding": 2, "is_polar": false, "nearest_neighbours_Å": {"Fe–Fe": 2.33, "Fe–Se": 2.4, "V–Se": 2.55}, "neighbours": {"Fe": "1 Fe at 2.33 Å, 4 Se (2 at 2.40, 1 at 2.46 and 1 at 2.47 Å) and 4 V at 2.68 to 3.05 Å [FeSe₄ tetrahedron, angles 94 to 124°]", "V": "5 Se at 2.55 to 2.74 Å, 4 Fe at 2.68 to 3.05 Å and 3 V (1 at 3.11 and 2 at 3.19 Å)", "Se1": "2 Fe at 2.46 and 2.47 Å and 3 V (1 at 2.55, 1 at 2.56 and 1 at 2.74 Å)", "Se2": "2 Fe at 2.40 Å and 2 V at 2.57 and 2.59 Å"}, "lowest_mixture_of_other_formulas": [{"formula": "V3Se4", "space_group": "C2/m", "share_of_atoms": 0.583, "formation_energy_eV_per_atom": -1.055, "structure_is_from": "the Materials Project"}, {"formula": "FeSe", "space_group": "P4/nmm", "share_of_atoms": 0.333, "formation_energy_eV_per_atom": -0.382, "structure_is_from": "the Materials Project"}, {"formula": "Fe", "share_of_atoms": 0.083}], "energy_above_that_mixture_meV_per_atom": 81}, "notes_on_the_results": {"notes": ["Through its 4 Se, Fe shares edges with 1 Fe and 4 V, and corners with 2 Fe (Fe–Se–Fe 123°) and 2 V. Through its 5 Se, V shares edges with 4 Fe and 3 V, and corners with 2 Fe and 2 V (V–Se–V 125°).", "The strongest bonds, judged by their lengths, form layers, and the shortest contact between those is Se–Se at 3.73 Å.", "The magnetic order is undecided, since the lowest states are too close to rank with confidence."]}, "run_times": {"relaxation_and_ground_state": ["The learned potential PET-OMat, first guess at the structure, which DFT may not use (16 atoms): 8 s on 4 vCPUs (AMD EPYC).", "r²SCAN+rVV10 single point (16 atoms, 30 k-points, spin-polarised): 10 min on 4 vCPUs (AMD EPYC).", "r²SCAN+rVV10 single point, 4 runs (spin-polarised, light settings): from 63 s (16 atoms, 64 k-points) to 7.0 min (32 atoms, 32 k-points) on 16 vCPUs (AMD EPYC), summing to 19 min.", "r²SCAN+rVV10 relaxation, 7 runs (spin-polarised): from 19 s (16 atoms, 120 k-points, 2 steps) to 3.5 min (16 atoms, 120 k-points, 10 steps) on 16 vCPUs (AMD EPYC), summing to 7.2 min.", "r²SCAN+rVV10 single point, 54 runs (spin-polarised): from 10 s to 61 s (both of those: 16 atoms, 64 k-points, light settings) on 16 vCPUs, summing to 23 min.", "r²SCAN+rVV10 single point (16 atoms, 64 k-points, light settings): 18 s on 4 vCPUs (AMD EPYC).", "r²SCAN+rVV10 single point with band energies, 2 runs (32 atoms, 60 k-points, spin-polarised): 41 s (bands at 21 k-points) and 99 s (bands at 92 k-points) on 16 vCPUs (AMD EPYC).", "Together these used 15 vCPU-hours."]}}